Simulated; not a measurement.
{"formula": "SrBiO3", "space_group": "R3", "property": "Raman spectrum", "method": {"name": "harmonic modes at Γ, from force constants, Born charges and Raman tensors by perturbation theory in r²SCAN, with Placzek's formula for a powder's areas at 532 nm and 300 K, off resonance", "program": "The DFT code, with our own scripts for the modes, their symmetries and their areas", "known_error": "In our tests on 40 insulators, half of 110 measured Raman lines were met within 1.4%, and nine in ten within 7%; the line of largest area was the one that is measured strongest in 8 of 10 crystals (whose spectra we took from memory), and no efficiency was set against a measured one."}, "notes": ["Strongest means of largest area. Widths aren't calculated, and a narrow line may stand taller.", "Only a few kinds of bond are examined in naming a mode's motion, so it may also stretch others.", "Polar modes are given at their transverse frequencies, with only the Raman area that is scattered within about 15 cm⁻¹ of those. Their longitudinal and oblique waves scatter at other frequencies, and are left out of the lines, the total and the shares.", "The vibrations are calculated without spin–orbit coupling, which can shift them with such heavy atoms.", "Stability away from Γ wasn't calculated.", "The remaining notes are on the crystal's structure and ground state.", "The gap in r²SCAN is typically 20 to 30% too narrow, by our tests."], "caution": "Some of these results are doubtful; see the notes after them.", "structure": {"cell": {"a": 6.001, "c": 15.801}, "sites": [["Sr", "3a", 0, 0, 0], ["Sr", "3a", 0, 0, 0.2686], ["Bi", "3a", 0, 0, 0.4842], ["Bi", "3a", 0, 0, 0.7834], ["O", "9b", 0.0628, 0.388, 0.066], ["O", "9b", 0.068, 0.7305, 0.55]], "relaxed_in": "r²SCAN", "starting_structure": "a calculated one from the Alexandria database"}, "values": {"lines_allowed_by_symmetry": 18, "strongest_line_cm-1": 576, "strongest_line_percent_of_area": 42, "strongest_line_efficiency_1e-9_per_cm_per_sr": 1300, "total_efficiency_1e-9_per_cm_per_sr": 3100, "lines": [{"frequency_cm-1": 100, "symmetry": "A", "area_percent_of_strongest": 8, "kinetic_energy_and_motion": "Bi 88%"}, {"frequency_cm-1": 105, "symmetry": "E", "area_percent_of_strongest": 6, "kinetic_energy_and_motion": "Bi 59%, Sr 28%"}, {"frequency_cm-1": 140, "symmetry": "E", "area_percent_of_strongest": 2, "kinetic_energy_and_motion": "Sr 68%, Bi 22%"}, {"frequency_cm-1": 140, "symmetry": "A", "area_percent_of_strongest": 2, "kinetic_energy_and_motion": "Sr 84%"}, {"frequency_cm-1": 160, "symmetry": "A", "area_percent_of_strongest": 1, "kinetic_energy_and_motion": "Sr 75%"}, {"frequency_cm-1": 168, "symmetry": "E", "area_percent_of_strongest": 4, "kinetic_energy_and_motion": "Sr 61%, Bi 22%, O 17%"}, {"frequency_cm-1": 186, "symmetry": "E", "area_percent_of_strongest": 7, "kinetic_energy_and_motion": "O 80%"}, {"frequency_cm-1": 222, "symmetry": "A", "area_percent_of_strongest": 18, "kinetic_energy_and_motion": "O 92%"}, {"frequency_cm-1": 248, "symmetry": "E", "area_percent_of_strongest": 10, "kinetic_energy_and_motion": "O 78%, Bi 18%"}, {"frequency_cm-1": 262, "symmetry": "A", "area_percent_of_strongest": 7, "kinetic_energy_and_motion": "O 99%"}, {"frequency_cm-1": 284, "symmetry": "E", "area_percent_of_strongest": 6, "kinetic_energy_and_motion": "O 93%"}, {"frequency_cm-1": 308, "symmetry": "A", "area_percent_of_strongest": 10, "kinetic_energy_and_motion": "O 82%, Bi 17%; stretches Bi–O"}, {"frequency_cm-1": 353, "symmetry": "E", "area_percent_of_strongest": 13, "kinetic_energy_and_motion": "O 100%; stretches Bi–O"}, {"frequency_cm-1": 430, "symmetry": "A", "area_percent_of_strongest": 24, "kinetic_energy_and_motion": "O 98%; stretches Bi–O"}, {"frequency_cm-1": 446, "symmetry": "E", "area_percent_of_strongest": 8, "kinetic_energy_and_motion": "O 98%; stretches Bi–O"}, {"frequency_cm-1": 475, "symmetry": "A", "area_percent_of_strongest": 4, "kinetic_energy_and_motion": "O 97%; stretches Bi–O"}, {"frequency_cm-1": 496, "symmetry": "E", "area_percent_of_strongest": 9, "kinetic_energy_and_motion": "O 96%; stretches Bi–O"}, {"frequency_cm-1": 576, "symmetry": "A", "area_percent_of_strongest": 100, "kinetic_energy_and_motion": "O 100%; stretches Bi–O"}], "optical_modes_by_where_symmetry_allows_them": {"Raman and infrared": "9A + 9E"}, "mean_electronic_permittivity": 4.58}, "ground_state": {"method": "r²SCAN", "program": "dft", "energy_above_hull_meV_per_atom": 39, "magnetic_order": "none"}, "notes_on_the_results": {"notes": ["In the vibration at 576 cm⁻¹, with the largest move of an atom taken as 0.1 Å, the first-order changes of length include −0.01 to +0.10 Å for Bi–O (2.13 to 2.41 Å long, and changing most at 2.13) and −0.09 to 0.00 Å for Sr–O (2.40 to 2.64 Å long, and changing most at 2.40).", "For the three strongest lines, the sites with at least 15% of the kinetic energy are: O1 (65%) and O2 (34%) in the A line at 576 cm⁻¹; O1 (58%) and O2 (40%) in the A line at 430 cm⁻¹; O1 (62%) and O2 (30%) in the A line at 222 cm⁻¹. An element's sites are numbered in the structure's order.", "With a least direct gap of only 2.18 eV in r²SCAN, the Raman strengths are rough, and in our test a gap of 1.2 eV gave ZnO the wrong strongest line. They grow fast as a gap narrows, so any error in the gap shows in them, and a laser of 2.33 eV that is near the real gap, or above it, gives other strengths, by resonance.", "The remaining notes are on the crystal's structure and ground state.", "The crystal lies 39 meV per atom above another structure of this formula, a measured one (COD 1008815) in space group P2_1/c."]}, "run_times": {"this_property": ["r²SCAN DFPT Γ-point phonons, permittivity and Born charges with their ground state (10 atoms, 98 k-points, further k-points of its own for the field's response): 24 s on 16 vCPUs (AMD EPYC).", "r²SCAN DFPT Raman tensors and χ⁽²⁾ with their ground state (10 atoms, 4×4×4 k-mesh, further k-points of its own for the field's response): 28 s on 16 vCPUs (AMD EPYC).", "Together these used 14 vCPU-minutes."]}}